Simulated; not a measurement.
{"series": "Ions by the loss of Me from M(allyl)Me2, in the gas", "what_changes": "the central atom, M", "about": "These values are gathered from the members' own records, and the series may have further members that aren't given here. A pair of members is compared in the methods that have both. The methods disagree on it if two put it in opposite orders, each by more than any stated margin, and it's otherwise too close to tell if one is within that margin. Signs are counted likewise. A percentage is null where the mean size is within the margin. Agreement between methods doesn't show that they're right.", "quantities": [{"quantity": "the threshold at 0 K of dissociative attachment, with the electron on what is lost, in eV", "methods_and_checks": ["A threshold is the least energy that an electron has to bring for the parts at rest, with no barrier or resonance calculated, and a negative one means that the step gives out energy. Single points in PySCF, in a triple-zeta basis with diffuse functions (quadruple zeta for CCSD(T)), on ωB97X-D3(BJ) structures, with a shared spin–orbit shift and, unless the value is vertical, zero-point energy. A member may never have been made. Each ion has the lowest form that any start reached. Other isomers weren't searched for, and may lie lower. Thresholds of attachment aren't checked against measurements."], "members": [{"member": "e⁻ + B(allyl)Me2 → B(allyl)Me + CH3⁻", "ωB97M-V": 3.6, "PBE0-D3(BJ)": 3.48, "r²SCAN-D4": 3.37, "B2GP-PLYP-D3(BJ)": 3.71, "CCSD(T)": 3.66}, {"member": "e⁻ + Al(allyl)Me2 → Al(allyl)Me + CH3⁻", "ωB97M-V": 3.46, "PBE0-D3(BJ)": 3.28, "r²SCAN-D4": 3.15, "B2GP-PLYP-D3(BJ)": 3.41, "CCSD(T)": 3.37}, {"member": "e⁻ + Ga(allyl)Me2 → Ga(allyl)Me + CH3⁻", "ωB97M-V": 3.14, "PBE0-D3(BJ)": 3.14, "r²SCAN-D4": 3.05, "B2GP-PLYP-D3(BJ)": 3.18, "CCSD(T)": 3.17}, {"member": "e⁻ + In(allyl)Me2 → In(allyl)Me + CH3⁻", "ωB97M-V": 2.64, "PBE0-D3(BJ)": 2.6, "r²SCAN-D4": 2.48, "B2GP-PLYP-D3(BJ)": 2.62, "CCSD(T)": 2.61}], "agreement": {"margin": 0.05, "all methods": {"on_each_member's_sign": {"agree": 4, "disagree": 0}, "on_each_pair's_order": {"agree": 6, "disagree": 0}}, "PBE0-D3(BJ) against ωB97M-V": {"on_each_member's_sign": {"agree": 4, "disagree": 0}, "on_each_pair's_order": {"agree": 6, "disagree": 0}, "mean_difference": -0.085, "mean_absolute_difference_as_percent_of_the_mean_size": 2.6, "mean_absolute_difference_in_changes_between_members_as_percent_of_their_mean_size": 19.4}, "r²SCAN-D4 against ωB97M-V": {"on_each_member's_sign": {"agree": 4, "disagree": 0}, "on_each_pair's_order": {"agree": 6, "disagree": 0}, "mean_difference": -0.198, "mean_absolute_difference_as_percent_of_the_mean_size": 6.2, "mean_absolute_difference_in_changes_between_members_as_percent_of_their_mean_size": 22.8}, "B2GP-PLYP-D3(BJ) against ωB97M-V": {"on_each_member's_sign": {"agree": 4, "disagree": 0}, "on_each_pair's_order": {"agree": 6, "disagree": 0}, "mean_difference": 0.02, "mean_absolute_difference_as_percent_of_the_mean_size": 1.7, "mean_absolute_difference_in_changes_between_members_as_percent_of_their_mean_size": 16.9}, "CCSD(T) against ωB97M-V": {"on_each_member's_sign": {"agree": 4, "disagree": 0}, "on_each_pair's_order": {"agree": 6, "disagree": 0}, "mean_difference": -0.0075, "mean_absolute_difference_as_percent_of_the_mean_size": 1.6, "mean_absolute_difference_in_changes_between_members_as_percent_of_their_mean_size": 15.9}}}, {"quantity": "the threshold at 0 K of dissociative ionisation, in eV", "methods_and_checks": ["A threshold is the least energy that an electron has to bring for the parts at rest, with no barrier or resonance calculated, and a negative one means that the step gives out energy. Single points in PySCF, in a triple-zeta basis with diffuse functions (quadruple zeta for CCSD(T)), on ωB97X-D3(BJ) structures, with a shared spin–orbit shift and, unless the value is vertical, zero-point energy. A member may never have been made. Each ion has the lowest form that any start reached. Other isomers weren't searched for, and may lie lower. The check that follows covers only the members that are marked as within it. On 16 measured thresholds of dissociative ionisation (of halomethanes, three hydrides and three carbonyls), ωB97M-V is off by a mean of 0.25 eV (2.1%), which passes the limit of 3% that was set beforehand, as do its trends."], "members": [{"member": "e⁻ + B(allyl)Me2 → B(allyl)Me⁺ + CH3 + 2 e⁻", "ωB97M-V": 10.29, "PBE0-D3(BJ)": 10.17, "r²SCAN-D4": 10.02, "B2GP-PLYP-D3(BJ)": 10.32, "CCSD(T)": 10.45}, {"member": "e⁻ + Ga(allyl)Me2 → Ga(allyl)Me⁺ + CH3 + 2 e⁻", "ωB97M-V": 9.08, "PBE0-D3(BJ)": 9.0, "r²SCAN-D4": 8.95, "B2GP-PLYP-D3(BJ)": 9.02, "CCSD(T)": 9.16}, {"member": "e⁻ + In(allyl)Me2 → In(allyl)Me⁺ + CH3 + 2 e⁻", "ωB97M-V": 8.58, "PBE0-D3(BJ)": 8.42, "r²SCAN-D4": 8.35, "B2GP-PLYP-D3(BJ)": 8.43, "CCSD(T)": 8.57}], "agreement": {"margin": 0.05, "all methods": {"on_each_member's_sign": {"agree": 3, "disagree": 0}, "on_each_pair's_order": {"agree": 3, "disagree": 0}}, "PBE0-D3(BJ) against ωB97M-V": {"on_each_member's_sign": {"agree": 3, "disagree": 0}, "on_each_pair's_order": {"agree": 3, "disagree": 0}, "mean_difference": -0.12, "mean_absolute_difference_as_percent_of_the_mean_size": 1.3, "mean_absolute_difference_in_changes_between_members_as_percent_of_their_mean_size": 4.7}, "r²SCAN-D4 against ωB97M-V": {"on_each_member's_sign": {"agree": 3, "disagree": 0}, "on_each_pair's_order": {"agree": 3, "disagree": 0}, "mean_difference": -0.21, "mean_absolute_difference_as_percent_of_the_mean_size": 2.3, "mean_absolute_difference_in_changes_between_members_as_percent_of_their_mean_size": 8.2}, "B2GP-PLYP-D3(BJ) against ωB97M-V": {"on_each_member's_sign": {"agree": 3, "disagree": 0}, "on_each_pair's_order": {"agree": 3, "disagree": 0}, "mean_difference": -0.06, "mean_absolute_difference_as_percent_of_the_mean_size": 0.9, "mean_absolute_difference_in_changes_between_members_as_percent_of_their_mean_size": 10.5}, "CCSD(T) against ωB97M-V": {"on_each_member's_sign": {"agree": 3, "disagree": 0}, "on_each_pair's_order": {"agree": 3, "disagree": 0}, "mean_difference": 0.0767, "mean_absolute_difference_as_percent_of_the_mean_size": 0.9, "mean_absolute_difference_in_changes_between_members_as_percent_of_their_mean_size": 9.9}}}, {"quantity": "the threshold at 0 K of dissociative attachment, with the electron on what remains, in eV", "methods_and_checks": ["A threshold is the least energy that an electron has to bring for the parts at rest, with no barrier or resonance calculated, and a negative one means that the step gives out energy. Single points in PySCF, in a triple-zeta basis with diffuse functions (quadruple zeta for CCSD(T)), on ωB97X-D3(BJ) structures, with a shared spin–orbit shift and, unless the value is vertical, zero-point energy. A member may never have been made. Each ion has the lowest form that any start reached. Other isomers weren't searched for, and may lie lower. Thresholds of attachment aren't checked against measurements."], "members": [{"member": "e⁻ + B(allyl)Me2 → B(allyl)Me⁻ + CH3", "ωB97M-V": 2.54, "PBE0-D3(BJ)": 2.38, "r²SCAN-D4": 2.3, "B2GP-PLYP-D3(BJ)": 2.59, "CCSD(T)": 2.54}, {"member": "e⁻ + Ga(allyl)Me2 → Ga(allyl)Me⁻ + CH3", "ωB97M-V": 1.88, "PBE0-D3(BJ)": 1.84, "r²SCAN-D4": 1.67, "B2GP-PLYP-D3(BJ)": 1.86, "CCSD(T)": 1.87}, {"member": "e⁻ + In(allyl)Me2 → In(allyl)Me⁻ + CH3", "note": "In(allyl)Me⁻ keeps 1 imaginary mode, of up to 61i cm⁻¹, which pushing the atoms that way didn't remove.", "ωB97M-V": 1.09, "PBE0-D3(BJ)": 0.99, "r²SCAN-D4": 0.76, "B2GP-PLYP-D3(BJ)": 0.95, "CCSD(T)": 1.01}], "agreement": {"margin": 0.05, "all methods": {"on_each_member's_sign": {"agree": 3, "disagree": 0}, "on_each_pair's_order": {"agree": 3, "disagree": 0}}, "PBE0-D3(BJ) against ωB97M-V": {"on_each_member's_sign": {"agree": 3, "disagree": 0}, "on_each_pair's_order": {"agree": 3, "disagree": 0}, "mean_difference": -0.1, "mean_absolute_difference_as_percent_of_the_mean_size": 5.4, "mean_absolute_difference_in_changes_between_members_as_percent_of_their_mean_size": 8.3}, "r²SCAN-D4 against ωB97M-V": {"on_each_member's_sign": {"agree": 3, "disagree": 0}, "on_each_pair's_order": {"agree": 3, "disagree": 0}, "mean_difference": -0.26, "mean_absolute_difference_as_percent_of_the_mean_size": 14.2, "mean_absolute_difference_in_changes_between_members_as_percent_of_their_mean_size": 8.3}, "B2GP-PLYP-D3(BJ) against ωB97M-V": {"on_each_member's_sign": {"agree": 3, "disagree": 0}, "on_each_pair's_order": {"agree": 3, "disagree": 0}, "mean_difference": -0.0367, "mean_absolute_difference_as_percent_of_the_mean_size": 3.8, "mean_absolute_difference_in_changes_between_members_as_percent_of_their_mean_size": 13.1}, "CCSD(T) against ωB97M-V": {"on_each_member's_sign": {"agree": 3, "disagree": 0}, "on_each_pair's_order": {"agree": 3, "disagree": 0}, "mean_difference": -0.03, "mean_absolute_difference_as_percent_of_the_mean_size": 1.6, "mean_absolute_difference_in_changes_between_members_as_percent_of_their_mean_size": 5.5}}}]}